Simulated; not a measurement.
{"formula": "C16H18S2", "space_group": "P-1", "property": "orbital make-up of the electronic states", "method": {"name": "r²SCAN+rVV10, with Löwdin's projections of the states", "program": "our DFT code", "known_error": "In our tests on 61 crystals, our DFT code and VASP agreed within 0.05 eV on a centre and 1 point on a share nine times in ten, but another choice of orbitals often changes a share by 10 to 60% of itself, and typically moves a centre by 0.1 eV, or by 0.3 for an early metal's d and 0.7 for a metal's p."}, "notes": ["Our DFT code projects the states on free atoms' orbitals, made orthogonal by Löwdin's method, and our own script averages over energy, so counts and shares are approximate.", "A shell's centre is the mean energy of the middle 80% of its filled states, over all its element's atoms, and its marks are the means around their 10% and 90% points. Its count includes its share of the bonds, so a formally empty shell has one too.", "Energies are from the valence-band top, and states are counted down to −12 eV, or −17 for C 2p and S 3p. A shell may have gaps between its marks, so its centre is a mean and needn't be a level. Weight in a distant band can pull a mark far out, and the centre too.", "The shares of the highest filled and the lowest empty state are means over any states that are degenerate with them. Those within 0.3 eV can differ, since a flatter band nearby can outweigh that state.", "The rest of the states lies in shells that aren't named, such as most elements' outer s, or in no orbital, as between the atoms.", "The remaining notes are on the crystal's structure and ground state.", "In a crystal of molecules, the gap in r²SCAN+rVV10 was typically 35 to 45% narrower than by G₀W₀ in our tests."], "values": {"filled_shells": {"C 2p": {"electrons_per_atom": 3.1, "centre_eV": null, "lower_mark_eV": null, "upper_mark_eV": -1.7}, "H 1s": {"electrons_per_atom": 0.7, "centre_eV": -5.86, "lower_mark_eV": -10.2, "upper_mark_eV": -3.2}, "S 3p": {"electrons_per_atom": 4.1, "centre_eV": -2.97, "lower_mark_eV": -8.2, "upper_mark_eV": -0.2}}, "shares_within_0.3_eV_of_the_valence_band_top_percent": {"S 3p": 56, "C 2p": 39, "H 1s": 3, "the rest": 1}, "shares_within_0.3_eV_of_the_conduction_band_bottom_percent": {"C 2p": 87, "H 1s": 2, "S 3p": 2, "the rest": 10}, "shares_of_the_highest_filled_state_percent": {"S 3p": 60, "C 2p": 35, "H 1s": 3, "the rest": 1}, "shares_of_the_lowest_empty_state_percent": {"C 2p": 88, "H 1s": 2, "the rest": 10}}, "structure": {"cell": {"a": 5.48, "b": 7.585, "c": 16.123, "alpha": 95.15, "beta": 95.01, "gamma": 90.41}, "sites": [["C", "2i", 0.0219, 0.1834, 0.0788], ["C", "2i", 0.0549, 0.1258, 0.2482], ["C", "2i", 0.1317, 0.4994, 0.5196], ["C", "2i", 0.1446, 0.7844, 0.7873], ["C", "2i", 0.1452, 0.4337, 0.6064], ["C", "2i", 0.1601, 0.7554, 0.8713], ["C", "2i", 0.2205, 0.0947, 0.1141], ["C", "2i", 0.2388, 0.0653, 0.1984], ["C", "2i", 0.2561, 0.294, 0.7782], ["C", "2i", 0.261, 0.2524, 0.8606], ["C", "2i", 0.3495, 0.5985, 0.1074], ["C", "2i", 0.3628, 0.0439, 0.389], ["C", "2i", 0.3521, 0.5559, 0.1894], ["C", "2i", 0.371, 0.019, 0.4818], ["C", "2i", 0.4498, 0.3905, 0.7529], ["C", "2i", 0.4568, 0.3063, 0.9182], ["H", "2i", 0.009, 0.2049, 0.013], ["H", "2i", 0.0352, 0.5164, 0.6475], ["H", "2i", 0.0787, 0.2967, 0.6033], ["H", "2i", 0.1022, 0.2495, 0.7345], ["H", "2i", 0.1097, 0.1762, 0.8789], ["H", "2i", 0.2105, 0.6333, 0.524], ["H", "2i", 0.2419, 0.4159, 0.4788], ["H", "2i", 0.1961, 0.5539, 0.0631], ["H", "2i", 0.2027, 0.4786, 0.2082], ["H", "2i", 0.2871, 0.7361, 0.7488], ["H", "2i", 0.2476, 0.9097, 0.4912], ["H", "2i", 0.3139, 0.6821, 0.8968], ["H", "2i", 0.3635, 0.0454, 0.0762], ["H", "2i", 0.3035, 0.1372, 0.5161], ["H", "2i", 0.3942, -0.0062, 0.2239], ["H", "2i", 0.4223, 0.9233, 0.3547], ["H", "2i", 0.4578, 0.2749, 0.9825], ["H", "2i", 0.479, 0.1553, 0.3773], ["S", "2i", 0.0486, 0.0908, 0.3543], ["S", "2i", 0.4625, 0.4489, 0.6499]], "relaxed_in": "r²SCAN+rVV10", "starting_structure": "a measured one from the Crystallography Open Database"}, "ground_state": {"method": "r²SCAN+rVV10", "program": "our DFT code", "energy_above_hull_meV_per_atom": 117, "magnetic_order": "none"}, "notes_on_the_results": {"notes": ["Part of C 2p lies far down, among the s bands, which pull its lower mark down to −11.4 eV, and can pull its centre too, which comes out at −5.48 eV, so neither is given as a value.", "The remaining notes are on the crystal's structure and ground state.", "Its volume ends 8% smaller than in the measured structure from which it began. The calculation leaves out thermal and zero-point expansion."]}, "run_times": {"this_property": ["Our DFT code, r²SCAN+rVV10 single point with density of states (72 atoms, 60 k-points, 320-point k-mesh for the density of states): 2.8 min on 16 vCPUs (AMD EPYC)."]}}